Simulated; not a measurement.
{"formula": "RbNaO", "space_group": "P4/nmm", "property": "band gap under pressure", "method": {"name": "r²SCAN, from cells of slightly less and more volume with the shape and atoms relaxed, at 0 K", "program": "dft", "known_error": "In our tests of r²SCAN on nine mostly stiff crystals without moments, the gap's dE/d ln V was on average 1.0 eV from the measured one and its dE/dP 7 meV per GPa, though a soft crystal's error per GPa can be many times that."}, "notes": ["The remaining notes are on the crystal's structure and ground state.", "The gap in r²SCAN is typically 20 to 30% too narrow, by our tests."], "caution": "The crystal's structure or ground state is in some doubt; see the notes after the results.", "structure": {"origin_choice": 2, "cell": {"a": 4.05, "c": 6.498}, "sites": [["Rb", "2c", 0.25, 0.25, 0.357], ["Na", "2a", 0.75, 0.25, 0], ["O", "2c", 0.25, 0.25, 0.8063]], "relaxed_in": "r²SCAN", "starting_structure": "a calculated one from the Materials Project"}, "values": {"gap_slope_with_pressure_meV_per_GPa": 152, "gap_slope_with_log_volume_eV": -6.1, "least_direct_gap_slope_with_log_volume_eV": -6.49, "hydrostatic_bulk_modulus_GPa": 40.2}, "ground_state": {"method": "r²SCAN", "program": "dft", "energy_above_hull_meV_per_atom": 0, "band_gap_eV": 2.92, "magnetic_order": "none"}, "notes_on_the_results": {"notes": ["With 2% less and more volume (steps of 0.02 in ln V), and the shape and atoms relaxed, the pressure changes by +0.84 and −0.76 GPa, which is a bulk modulus of 40.2 GPa. Each 1% of volume changes a by 0.32% and c by 0.36%.", "The r²SCAN gap changes by +124 meV when squeezed and by −120 meV when stretched, so dE/d ln V is −6.10 eV and dE/dP is 151.9 meV per GPa.", "The least direct gap changes by +131 meV when squeezed and by −128 meV when stretched, so its dE/d ln V is −6.49 eV and its dE/dP is 161.4 meV per GPa.", "The remaining notes are on the crystal's structure and ground state.", "Learned potentials relaxed some other structures of this formula and put them higher, and DFT didn't calculate them, so one may still be lower."]}, "run_times": {"this_property": ["r²SCAN relaxation in a fixed cell, 5 runs (6 atoms, 384 k-points): from 7 s (1 step) to 16 s (4 steps) on 4 vCPUs (AMD EPYC), summing to 52 s.", "r²SCAN single point with band energies, 3 runs (6 atoms, 96 k-points): from 4 s (bands at 43 k-points) to 11 s (bands at 65 k-points) on 4 vCPUs (AMD EPYC), summing to 25 s.", "Together these used 5.1 vCPU-minutes."]}}